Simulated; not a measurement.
{"property": "adsorption energy", "adsorbate": "ZrCp(NMe2)3", "adsorbate_name": "(cyclopentadienyl)tris(dimethylamido)zirconium", "adsorbate_formula": "C11H23N3Zr", "surface": "bare Cu₂O(111)", "series": ["Adsorption of compounds of Zr on bare Cu₂O(111), changing the ligands", "Adsorption of ZrCp(NMe2)3 on bare oxides, changing the oxide"], "definition": "The energy of the slab with one adsorbate, less those of the relaxed clean slab and the free adsorbate, so that a negative one means binding. It has no zero-point, thermal or spin–orbit term.", "method": "Plane-wave PAW DFT, with a dipole correction and Gaussian smearing of 0.01 eV, extrapolated to none. r²SCAN+rVV10 relaxed the slabs at a cutoff of 570 eV with the Γ point. rev-vdW-DF2, RPBE-D3, HSE06-D3 and ωB97M-V are self-consistent single points on those structures, at 510 eV (570 for ωB97M-V). D3 is the dftd3 library's, with zero damping for RPBE and Becke–Johnson damping for HSE06. The free adsorbate is in a box, at Γ, relaxed from a conformer that the learned potential OrbMol chose. The DFT code's cutoffs are the middle of a smooth edge, and its single points have its search for lower electronic states. The slab's runs have no spin, and that with the adsorbate was tested for a magnetic state.", "slab": "The slab was cut from the bulk crystal, with 4 trilayers, of which the lowest 2 are held. Its back is bare and relaxed. Its cell has 32 O and 64 Cu, and one adsorbate on one side, which is 0.81 per nm².", "search": "The learned potential PET-MAD with D3 and another learned potential proposed poses from 240 starts and 48 further moves. DFT took a few steps in 14 trials, and went on to relax 2. The search was for the whole molecule, and didn't look for its reactions, whose products may lie much lower. A further search with PET-MAD, from 80 more starts, let the molecule's ligands slip on its metal, and DFT's trials include its best whole poses. Starts were put in contact, so a barrier may lie between the gas and a structure here.", "known_errors": "Against 25 measured energies of small molecules on bare MgO, TiO₂ and ZnO, r²SCAN+rVV10 passed our check. It missed them by 0.12 eV on average (20% of their mean), always binding too strongly, and changes between like cases by 0.08 eV (23%). The other methods' errors in the energies were 9% in rev-vdW-DF2, 17% in RPBE-D3, 24% in HSE06-D3 and 19% in ωB97M-V. None of those adsorbates had Zr, so this case counts as unchecked. In 76 adsorptions of molecules on silicon and, less often, its oxide and nitride, mostly weak ones, the mean differences from our values corrected to CCSD(T) were 8% (0.05 eV) for r²SCAN+rVV10, 10% for rev-vdW-DF2, 12% for ωB97M-V, 15% for RPBE-D3 and 17% for HSE06-D3. In 70 random cases, two searches that were at least as thorough as this one differed by over 0.05 eV in five (by up to 1.2 eV, or about 50%), and in a sixth only one of them found a minimum with the molecule whole. So a lower structure is missed in a few per cent or more. In 25 cases, 1.3 to 2 times the area moved the energy by 0.02 eV on average (1%), and 0.19 at most. In 27 cases on nine crystalline faces, a slab half as thick again moved it by 0.01 eV on average (1%) and 0.08 at most, but on rutile TiO₂(110) the thickness moved it by up to 0.3 eV (12%).", "notes": ["This is the stoichiometric face, whose singly bonded Cu have sunk sideways, 1.6 Å from their sites, and move easily. A face without them may be more stable, and wasn't tried.", "The energies here count from a higher, metastable form."], "doubts": ["Some of these results are doubtful; see the notes after them."], "adsorption_energy_eV": {"r²SCAN+rVV10": -3.2, "rev-vdW-DF2": -2.57, "RPBE-D3": -3.24, "HSE06-D3": -3.44, "ωB97M-V": -3.36}, "agreement": "The 5 functionals agree on the sign. They span 0.87 eV, or 27% of r²SCAN+rVV10's value.", "in_r²SCAN+rVV10": {"geometry": {"about": "A bond here is a distance within 0.4 Å of the sum of two covalent radii, or 0.3 Å with H.", "binding": "Its Zr is bonded to 1 O of the surface; 2 of its N are each bonded to 1 Cu of the surface.", "bonds_to_the_surface": {"adsorbate Zr (which had bonds to 5 C and 3 N) to surface O (which had bonds to 3 Cu)": {"ang": [2.11], "bond_index_ICOBI": [0.63]}, "adsorbate N (which had bonds to 2 C and 1 Zr) to surface Cu (which had bonds to 1 O)": {"ang": [1.96, 1.96], "bond_index_ICOBI": [0.37, 0.39]}}, "height_of_its_lowest_C_over_the_outermost_O_ang": 1.46, "its_most_changed_bonds_free_and_adsorbed_ang": {"Zr–N": [[2.061, 2.447], [2.073, 2.316], [2.061, 2.107]], "Zr–C": [[2.561, 2.684], [2.588, 2.681], [2.536, 2.595], [2.585, 2.605]], "C–N": [[1.444, 1.481], [1.446, 1.481], [1.445, 1.48], [1.446, 1.476]]}, "largest_move_in_the_slab_but_for_H_ang": {"Cu": 2.23}, "shortest_distance_to_its_periodic_images_ang": 3.79}, "parts_of_the_energy_eV": {"straining_the_slab": 1.08, "straining_the_adsorbate": 2.41, "between_its_periodic_images_without_the_slab": -0.03, "joining_the_two_in_those_shapes": -6.66}, "rVV10's_term_within_the_whole_eV": -1.11, "bader_charges_e": {"net_on_the_adsorbate's_atoms": 0.17, "at_its_closest_bonds_before_and_after": {"adsorbate Zr (which had bonds to 5 C and 3 N)": [2.31, 2.34], "surface O (which had bonds to 3 Cu)": [-1.08, -1.2], "adsorbate N (which had bonds to 2 C and 1 Zr)": [-1.25, -1.17], "surface Cu (which had bonds to 1 O)": [0.32, 0.53]}}, "dipole_of_the_free_adsorbate_debye": 0.41, "shift_of_the_vacuum_level_on_adsorption_eV": -1.28, "other_relaxed_structures": [{"binding": "Its Zr is bonded to 1 O of the surface; 1 of its N is bonded to 1 Cu of the surface; 1 of its H is bonded to 1 Cu of the surface; 1 of its C is bonded to 1 Cu of the surface.", "closest_bonds": ["adsorbate Zr (which had bonds to 5 C and 3 N) to surface O (which had bonds to 3 Cu), 2.19 Å", "adsorbate N (which had bonds to 2 C and 1 Zr) to surface Cu (which had bonds to 1 O), 1.92 Å"], "energy_from_the_same_zero_eV": -2.76}], "structure": {"about": "In Å, from the slab's nearest atom, with z along the outward normal.", "cell_ang": [[11.965, 0.0, 0.0], [-5.982, 10.362, 0.0], [0.0, 0.0, 33.0]], "adsorbate": ["Zr 0.19 2.64 2.45", "C -0.72 2.11 4.91", "C -0.36 3.47 4.85", "C 1.04 3.55 4.69", "C 1.55 2.23 4.62", "C 0.46 1.35 4.79", "H -1.71 1.71 5.06", "H -1.04 4.31 4.92", "H 1.62 4.45 4.67", "H 2.58 1.95 4.52", "H 0.51 0.28 4.84", "C -2.11 4.60 1.91", "N -1.82 3.25 2.30", "C -2.98 2.70 2.96", "H -2.96 4.64 1.17", "H -2.44 5.23 2.75", "H -1.26 5.10 1.42", "H -3.86 2.80 2.31", "H -3.22 3.21 3.90", "H -2.86 1.63 3.17", "C 1.50 -0.24 2.31", "N 0.21 0.38 1.91", "C -0.90 -0.42 2.47", "H 1.61 -1.23 1.87", "H 2.34 0.37 1.95", "H 1.59 -0.35 3.39", "H -0.84 -1.46 2.11", "H -0.89 -0.45 3.56", "H -1.86 -0.03 2.13", "C 1.66 5.56 2.26", "N 2.03 4.16 1.93", "C 3.33 3.88 2.57", "H 2.42 6.27 1.92", "H 1.54 5.72 3.34", "H 0.72 5.84 1.77", "H 4.11 4.55 2.18", "H 3.30 4.02 3.66", "H 3.65 2.86 2.35"], "nearest_atoms_of_the_slab": ["Cu 0.00 0.00 0.00", "Cu 2.49 4.32 0.02", "Cu -3.96 4.85 -0.52", "O 0.12 2.93 0.36", "O 2.55 -2.50 0.28", "Cu -0.04 4.57 -0.55", "O 2.60 8.41 0.50", "Cu -4.68 2.28 -0.09", "O -0.24 6.44 -0.60", "Cu 2.81 -0.85 -0.44", "Cu -3.28 -0.29 -0.15", "O 3.10 0.97 -0.59", "Cu 5.62 4.61 -0.09", "Cu 1.20 7.58 -0.30", "O 5.82 2.99 0.67", "Cu -1.46 2.20 -0.29", "Cu -1.93 7.14 -0.41", "Cu 4.59 1.94 -0.15", "Cu 3.93 7.43 -0.23", "Cu 1.56 2.00 -0.41", "Cu 1.04 -3.28 -0.26", "O -3.11 1.48 -0.61", "O -3.05 4.50 -2.14", "O 5.37 6.36 -0.60", "O -0.23 -0.58 -1.76", "O 2.87 4.62 -1.79"]}}, "orbital_levels_from_the_vacuum_eV": {"about": "A thin slab's edges differ from a thick crystal's, and may be those of either face. An empty level within 1.2 eV of the vacuum is left out.", "r²SCAN+rVV10": {"clean_slab_over_the_whole_zone": {"highest_filled": -5.16, "lowest_empty": -4.29}, "free_adsorbate": {"highest_filled": -4.51}, "with_the_adsorbate_on_the_mesh": {"highest_filled": -3.9, "lowest_empty": -2.96, "shares_of_those_on_the_adsorbate": [0.01, 0.01]}}, "HSE06": {"clean_slab_over_the_whole_zone": {"highest_filled": -5.8, "lowest_empty": -3.76}, "free_adsorbate": {"highest_filled": -5.11}, "with_the_adsorbate_on_the_mesh": {"highest_filled": -4.56, "lowest_empty": -2.47, "shares_of_those_on_the_adsorbate": [0.02, 0.01]}}}, "notes_on_the_results": {"doubts": ["It counts as whole, but has 1 Zr–N bond stretched by over 18%, and so has gone part of the way to a reaction.", "An atom of the slab more than 5 Å from the adsorbate moved by 0.4 Å, so the value may depend on the size of the cell."]}, "runs_below": "They are those on the slab with its adsorbate, and any that ran out of memory. The references' had like inputs, and are left out with their warnings. The first steps were stopped after six on purpose, which the DFT code can call a failure.", "run_times": ["run in the DFT code that needed more memory, 5 runs: 65 to 905 s each on 8 vCPUs (AMD EPYC, Intel Xeon).", "relaxations with a learned potential, and not DFT (134 atoms): 50 s on one shared H100.", "search for poses with the learned potential PET-MAD-S 1.6.0 and D3, 2 runs (134 atoms): 1,676 to 2,119 s each on 16 vCPUs (AMD EPYC, Intel Xeon).", "r²SCAN+rVV10 first steps from several poses in the DFT code, 4 runs (134 atoms): 409 to 1,226 s each on 8 vCPUs (AMD EPYC, Intel Xeon).", "r²SCAN+rVV10 relaxation, 2 runs (134 atoms): 596 to 755 s each on 8 vCPUs (AMD EPYC).", "r²SCAN+rVV10 single point, 2 runs (134 atoms): 197 to 224 s each on 16 vCPUs (AMD EPYC).", "rev-vdW-DF2 and RPBE single points (134 atoms): 197 s on 8 vCPUs (Intel Xeon).", "HSE06 single point (134 atoms): 1,346 s on 8 vCPUs (Intel Xeon).", "ωB97M-V single point (134 atoms): 1,626 s on 16 vCPUs (AMD EPYC)."]}